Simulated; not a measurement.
{"formula": "Pd15CuBi4", "space_group": "P4/mmm", "property": "relaxed structure and formation energy", "method": {"name": "r²SCAN", "program": "dft", "known_error": "On compounds other than oxides and halides in our tests, it missed measured formation enthalpies by 0.06 eV per atom and volumes by 1.6% on average. Its competing phases and elements may have used any of our builds. Put on one zero, their energies agreed within 0.13 meV per atom in nine of ten, but about one magnetic run in fifty ended in another state."}, "notes": ["A learned potential took the relaxation's first steps, and DFT finished it. No distortion of lower symmetry was looked for, except any that an order of spins or orbitals brings, so the crystal may be unstable against one.", "The values with spin–orbit coupling rest on a further run, with no atom moved. All the others leave it out. In our tests on four compounds of Pb, formation energies lay 0.12 eV per atom below measured enthalpies on average without the coupling, and 0.03 below with it.", "The hull is built from a list of measured and predicted phases of these elements, in the same method. Most of those were relaxed by a learned potential and then loosely by DFT, which in a few left the potential's cell as it was.", "In our tests the cohesive energies of 22 transition metals missed by 0.4 eV per atom on average, and a compound carries its elements' errors in proportion.", "Without spin–orbit coupling, which lowers free atoms of Tl, Pb, Bi and Po, the cohesive energy is too high.", "The states at the Fermi level are averaged over about 0.1 eV.", "A label such as Pd1 counts that element's sites, in the structure's order.", "The formation energy is relative to fcc Pd (ferromagnetic in r²SCAN, unlike the real metal; the moments lower that metal by about 10 meV per Pd atom), fcc Cu and rhombohedral Bi.", "Our list of phases has no other structure of this formula, so none was compared."], "structure": {"cell": {"a": 4.074, "c": 20.04}, "sites": [["Pd", "1a", 0, 0, 0], ["Pd", "2e", 0, 0.5, 0.5], ["Pd", "2g", 0, 0, 0.197], ["Pd", "2g", 0, 0, 0.399], ["Pd", "4i", 0, 0.5, 0.0892], ["Pd", "4i", 0, 0.5, 0.2955], ["Cu", "1c", 0.5, 0.5, 0], ["Bi", "2h", 0.5, 0.5, 0.1838], ["Bi", "2h", 0.5, 0.5, 0.3952]], "relaxed_in": "r²SCAN", "before_relaxation": {"source": "a calculated one from the Alexandria database", "space_group": "P4/mmm", "cell": {"a": 4.118, "c": 20.234}, "sites": [["Pd", "1a", 0, 0, 0], ["Pd", "2e", 0, 0.5, 0.5], ["Pd", "2g", 0, 0, 0.1967], ["Pd", "2g", 0, 0, 0.3986], ["Pd", "4i", 0, 0.5, 0.0895], ["Pd", "4i", 0, 0.5, 0.2953], ["Cu", "1c", 0.5, 0.5, 0], ["Bi", "2h", 0.5, 0.5, 0.1846], ["Bi", "2h", 0.5, 0.5, 0.3956]]}}, "values": {"formation_energy_eV_per_atom": -0.204, "energy_above_hull_meV_per_atom": 12, "cohesive_energy_eV_per_atom": 3.93, "band_gap_eV": 0.0, "states_at_fermi_level_per_eV_per_atom": 0.34, "unenhanced_sommerfeld_coefficient_mJ_per_K2_per_mol_of_atoms": 0.8, "density_g_per_cm3": 12.46, "volume_Å3_per_atom": 16.63, "magnetic_order": "none", "formation_energy_with_spin_orbit_eV_per_atom": -0.157, "band_gap_with_spin_orbit_eV": 0.0, "states_at_fermi_level_with_spin_orbit_per_eV_per_atom": 0.39, "dimensions_of_bonding": 3, "is_polar": false, "nearest_neighbours_Å": {"Pd–Cu": 2.71, "Pd–Pd": 2.71, "Pd–Bi": 2.78}, "neighbours": {"Pd1": "8 Pd at 2.71 Å and 4 Cu at 2.88 Å [cuboctahedron]", "Pd2, Pd4 and Pd6": "8 Pd at 2.84 to 2.91 Å and 4 Bi at 2.85 to 3.03 Å [cuboctahedron]", "Pd3": "8 Pd (4 at 2.84 and 4 at 2.97 Å) and 4 Bi at 2.89 Å [cuboctahedron]", "Pd5": "8 Pd (2 at 2.71, 4 at 2.88 and 2 at 2.97 Å), 2 Cu at 2.71 Å and 2 Bi at 2.78 Å [cuboctahedron]", "Cu": "12 Pd (8 at 2.71 and 4 at 2.88 Å) [cuboctahedron]", "Bi1 and Bi2": "12 Pd at 2.78 to 3.03 Å [cuboctahedron]"}, "shortest_distances_of_other_pairs_Å": {"Cu–Bi": 3.68}, "lowest_mixture_of_other_formulas": [{"formula": "Pd3Bi", "space_group": "Pmma", "share_of_atoms": 0.5, "formation_energy_eV_per_atom": -0.239, "structure_is_from": "the Materials Project"}, {"formula": "Pd5Bi", "space_group": "C2/m", "share_of_atoms": 0.3, "formation_energy_eV_per_atom": -0.195, "structure_is_from": "Alexandria"}, {"formula": "Pd5Cu2Bi", "space_group": "I4/mmm", "share_of_atoms": 0.2, "formation_energy_eV_per_atom": -0.189, "structure_is_by_analogy": true}], "energy_above_that_mixture_meV_per_atom": 12}, "notes_on_the_results": {"notes": ["The relaxed crystal is itself among the listed phases, one from Alexandria.", "No lower state came from starting with parallel spins."]}, "run_times": {"relaxation_and_ground_state": ["The learned potential PET-MAD, first guess at the structure, which DFT may not use (20 atoms): 10 s on 4 vCPUs (AMD EPYC).", "r²SCAN single point, 4 runs (20 atoms): from 24 s (98 k-points, light settings) to 58 s (98 k-points, spin-polarised, light settings) on 4 vCPUs (Intel Xeon), summing to 3.0 min.", "r²SCAN single point (20 atoms, 676 k-points): 43 s on 16 vCPUs (Intel Xeon).", "r²SCAN relaxation (20 atoms, 128 k-points, 5 steps): 12 s on 16 vCPUs (AMD EPYC).", "r²SCAN single point with band energies (20 atoms, 128 k-points, bands at 96 k-points): 14 s on 16 vCPUs (AMD EPYC).", "r²SCAN single point with density of states (20 atoms, 50 k-points, 400-point k-mesh for the density of states): 15 s on 16 vCPUs (Intel Xeon).", "r²SCAN+SOC single point with density of states (20 atoms, 50 k-points, 400-point k-mesh for the density of states): 35 s on 16 vCPUs (AMD EPYC).", "Together these used 44 vCPU-minutes."]}}